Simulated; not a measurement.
{"formula": "LiNiScF6", "space_group": "P4_2nm", "property": "refractive index and optical absorption", "method": {"name": "r²SCAN+U by independent particles, moved to HSE06's gap, without excitons, local fields, phonons or spin–orbit coupling", "program": "dft", "known_error": "We have no test on magnets, and in our tests on 54 other crystals with direct gaps over 1.2 eV, it missed the refractive index measured below the gap by 3% on average."}, "notes": ["In a magnet one shift for all transitions is crude, and those within an ion's own shell, which colour many such crystals, are missing.", "The onsets share the error of HSE06's gap. In our tests on 44 magnetic insulators of 3d metals, HSE06 missed the measured gap, mostly an edge of absorption, by 0.7 eV on average, and was usually too wide.", "The remaining notes are on the crystal's structure and ground state.", "In our tests on five chlorides and bromides, the gap in r²SCAN with a U was up to 1.5 eV too narrow. We have tested no fluoride, whose gap may be several eV too narrow.", "r²SCAN+U can choose the wrong magnetic order, or give one to a crystal that really has none."], "caution": "The crystal's structure or ground state is in some doubt; see the notes after the results.", "structure": {"cell": {"a": 4.715, "c": 9.242}, "sites": [["Li", "2a", 0, 0, 0], ["Ni", "2a", 0, 0, 0.3304], ["Sc", "2a", 0, 0, 0.6654], ["F", "4c", 0.1964, 0.1964, 0.4977], ["F", "4c", 0.1971, 0.1971, 0.1667], ["F", "4c", 0.2001, 0.2001, 0.8289]], "relaxed_in": "r²SCAN+U (U = 2.4 eV on Ni)", "starting_structure": "a calculated one from the Alexandria database"}, "values": {"refractive_index_at_long_wavelengths": 1.51, "electronic_permittivity": 2.28, "refractive_index_at_589_nm": 1.52, "refractive_index_at_589_nm_by_polarisation": {"across c": 1.51, "along c": 1.54}, "birefringence_at_long_wavelengths": 0.031, "birefringence_at_589_nm": 0.032, "abbe_number": 73, "onset_of_direct_absorption_at_1_per_μm_eV": 6.64, "onset_above_band_gap_eV": 0.23, "onset_of_direct_absorption_at_10_per_μm_eV": 7.5, "direct_absorption_at_589_nm_per_μm": 0, "efficiency_of_an_ideal_solar_cell_0.5_μm_thick_by_direct_absorption_percent": 0.0}, "ground_state": {"method": "r²SCAN+U", "program": "dft", "energy_above_hull_meV_per_atom": 9, "magnetic_order": "ferromagnetic", "kind_of_order_is_decided_in_this_method": false}, "notes_on_the_results": {"notes": ["Every transition is moved up by 1.11 eV, which makes the least direct gap 6.44 eV, as in HSE06. The band gap in HSE06 is 6.41 eV, and without phonons nothing is absorbed between the two.", "The transition across r²SCAN+U's least direct gap, at A, is forbidden or nearly so: its Kane energy 2|p|²/m is under 0.01 eV. The first transition at that point whose mean Kane energy is 1 eV or more lies 2.29 eV higher.", "Up to 13 eV, the mean ε₂, smoothed by 0.1 eV, has peaks of 0.53 at 7.6 eV, 0.96 at 8.3 eV, 2.6 at 9.2 eV and 2.8 at 11.3 eV.", "The remaining notes are on the crystal's structure and ground state.", "The magnetic order is undecided, since the lowest states are too close to rank with confidence.", "The gap depends on the order: in r²SCAN+U and on the same k-points, another state, with opposed spins and no net moment, has a gap that is 0.16 eV wider."]}, "run_times": {"this_property": ["HSE06 single point (18 atoms, 32 k-points, spin-polarised): 50 s on 16 vCPUs (Intel Xeon).", "r²SCAN+U single point with independent-particle optics (18 atoms, 192 k-points, 48-point k-mesh for the optics, 144 bands, k·p interpolation between the k-points, spin-polarised): 3.1 min on 4 vCPUs (Intel Xeon).", "r²SCAN+U single point with independent-particle optics (18 atoms, 192 k-points, 1 k-point for the optics, 52 empty bands, spin-polarised): 3.0 min on 4 vCPUs (Intel Xeon).", "Together these used 38 vCPU-minutes."]}}